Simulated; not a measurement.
{"step": "SiHCl3* → SiHCl2* + Cl*", "face": "Mo(321)", "about": "Part of a network of reactions for the thermal atomic layer deposition of Mo on itself. The slab was cut from the crystal at rev-vdW-DF2's lattice (a = 3.149 Å), and is 8.2 Å thick, with its lowest 45% of atoms held. It has narrow (110) terraces, between close-packed steps. In rev-vdW-DF2's tests of this slab with Cl, CO and an adatom, a finer k-mesh than the energies' moved an energy of adsorption by up to 0.02 eV (0.9%), a wider cell (where the site was the same) by 0.010 eV (0.5%), and more held layers by 0.007 eV (0.4%), where the percentages are of those energies' mean size.", "method": "Plane-wave PAW DFT in our DFT code. rev-vdW-DF2 made the structures and vibrations, from starts that learned potentials proposed, and r²SCAN+rVV10, optB88-vdW and RPBE are single points on those structures. optB88-vdW is close kin to rev-vdW-DF2, so their agreement shows little, and RPBE has no dispersion, so it binds large fragments too weakly. A star marks what is adsorbed. Each fragment is alone in its cell on a clean face, where a film that grows is crowded and rough. Energies are electronic, with no zero-point energy unless they say so. The slab is Mo66, with its lowest 30 atoms held, in a cell of 1.11 nm² by 27.5 Å, with a dipole correction. Its k-mesh is 2×2 shifted for structures and 3×3 for energies, which are extrapolated from a Gaussian smearing of 0.2 eV. Each energy had a search for lower electronic states. rev-vdW-DF2's also tested for a magnet, and the other methods have spin only where it found one. Wavenumbers are with the slab held still, so by the reduced mass the stretch of a bond to one of its atoms is too low, by up to about half where that atom is much the lighter. Reactants and products are each at their lowest found, and apart, from runs that aren't among those timed here. For a metal complex that any cycle doses, a whole silane, H2, O2, O3 and N2O, that is only among the forms in which it lands from the gas. Free molecules and solids were relaxed in rev-vdW-DF2 too, in cells and meshes of their own, and each method has one cutoff for them and the slab. Atoms count as bonded within 1.22 times the sum of their covalent radii plus 0.1 Å, and hollows of different stacking aren't told apart.", "search": "The learned potential PET-MAD began 18 scans and 40 guesses with the bonds half made, and refined the lowest, which it also tried at 24 other places. Another learned potential climbed from 32 copies of the lowest tops. DFT tried 2 of the lowest paths, and a lower one may exist. Moves between sites and conformers are taken to be faster than the step. One calculator jumped between all these structures, which is the likely cause of any warning on its trajectory's energy.", "known_errors": ["Against 15 barriers of small molecules on Ru, Rh, Ir and NiAl, derived from measurements (three are those of functionals that match molecular beams, one of them RPBE), the mean absolute error was 0.41 eV (46% of the mean size) in rev-vdW-DF2, 0.50 (55%) in r²SCAN+rVV10, 0.35 (39%) in optB88-vdW and 0.16 (18%) in RPBE. On average rev-vdW-DF2 put the 7 from the gas 0.56 eV (77%) too low, the 5 splittings on the surface 0.29 eV (31%) too low and the 3 recombinations 0.28 eV (22%) too high. In rev-vdW-DF2, 29 differences between them of over 0.2 eV (0.87 on average) were 58% off, and 86% had the right sign. So rev-vdW-DF2 missed our pass mark (0.2 eV and 25%, with differences under 50% off and 85% right in sign). RPBE met it. Trends between faces are barely tested. No measured case had a halogen, a precursor or a large ligand, or was on Mo or a silicide.", "A random 162 steps were searched again on PET-MAD alone, about three times as hard and from another seed. In rev-vdW-DF2 its top was over 0.1 eV lower (about 14% of a typical barrier) in 24, and that much higher in 11. Only 10 of the lower ones were converged saddles that lead to the products, and those were at most 0.5 eV lower.", "As a test of the program alone, VASP made r²SCAN+rVV10 single points on the same structures for 1099 steps of smaller fragments without spin. Its barriers differed from our DFT code's by a mean 0.004 eV (0.6% of their mean size), and by at most 0.03."], "outcome": "The top is a saddle that was converged on DFT's forces, with a negative curvature along its mode. DFT relaxations from its two sides gave the structures before and after it. Those could stop at 0.05 eV/Å, so either may be a shelf and no true minimum. The saddle's mode hardly changes the reacting Si–Cl distance, so it's mainly another motion, such as a turn, a slide or an approach to the slab.", "top_above_the_reactants_eV": {"rev-vdW-DF2": 0.21, "r²SCAN+rVV10": 0.22, "optB88-vdW": 0.2, "RPBE": 0.42, "range": "0.22 eV, 84% of their mean size (0.02 eV without RPBE)"}, "top_above_the_free_molecule_eV": {"rev-vdW-DF2": -0.67, "r²SCAN+rVV10": -0.77, "optB88-vdW": -0.72, "RPBE": 0.49, "range": "1.26 eV, 190% of their mean size (0.10 eV without RPBE)", "signs": "differ, but only by RPBE's"}, "reaction_energy_eV": {"rev-vdW-DF2": -3.59, "r²SCAN+rVV10": -3.91, "optB88-vdW": -3.41, "RPBE": -3.29, "range": "0.62 eV, 17% of their mean size (0.50 eV without RPBE)", "signs": "agree"}, "rates": {"about": "By transition-state theory, at kT/h over the highest in free energy of the top and the two sides, with no tunnelling, diffusion or count of equivalent paths. Where two fragments meet, a constant is per site, and is to be multiplied by both coverages. The adsorbate's atoms vibrate harmonically on a rigid slab, with imaginary modes and those under 50 cm⁻¹ raised to that, which understates the entropy of what is loosely bound.", "°C": [200, 300, 400], "forward": {"rev-vdW-DF2_zero_point_change_to_the_top_eV": 0.0, "rev-vdW-DF2_prefactor_over_the_top_at_300_°C_per_s": "2.5e+12", "log10_rate_constant_per_s": {"rev-vdW-DF2": [10.2, 10.6, 10.8], "r²SCAN+rVV10": [10.0, 10.5, 10.8], "optB88-vdW": [10.3, 10.7, 10.9], "RPBE": [7.9, 8.7, 9.3], "range": [2.4, 2.0, 1.6], "range_without_RPBE": [0.3, 0.2, 0.1]}}, "backward": {"rev-vdW-DF2_zero_point_change_to_the_top_eV": 0.02, "rev-vdW-DF2_prefactor_over_the_top_at_300_°C_per_s": "1.3e+13", "log10_rate_constant_per_s": {"rev-vdW-DF2": [-27.6, -20.5, -15.5], "r²SCAN+rVV10": [-31.1, -23.4, -18.0], "optB88-vdW": [-25.6, -18.9, -14.1], "RPBE": [-26.7, -19.7, -14.8], "range": [5.5, 4.5, 3.9], "range_without_RPBE": [5.5, 4.5, 3.9]}}, "from_the_gas": {"about": "Of an ideal gas that is trapped at every collision, and then either leaves or takes this step, on 15 sites a nm².", "collisions_per_site_and_s_at_10_Pa": [6900.0, 6300.0, 5800.0], "log10_chance_per_collision": {"rev-vdW-DF2": [0.0, 0.0, 0.0], "r²SCAN+rVV10": [0.0, 0.0, 0.0], "optB88-vdW": [0.0, 0.0, 0.0], "RPBE": [-9.3, -8.2, -7.4], "range": [9.3, 8.2, 7.4], "range_without_RPBE": [0.0, 0.0, 0.0]}}}, "in_rev-vdW-DF2": {"apart": {"SiHCl3*": "Cl to 1 Mo (×2)", "Cl*": "Cl to 2 Mo", "SiHCl2*": "Cl to 1 Mo (×2); Si to 6 Mo; H to 1 Mo"}, "along_the_path": {"before": {"eV_against_the_top_on_the_structures_mesh": -0.06, "parting_Si2–Cl5_Å": 2.09, "bonded": "Cl to 1 Mo (×2)"}, "top": {"eV_against_the_top_on_the_structures_mesh": 0.0, "parting_Si2–Cl5_Å": 2.12, "bonded": "Cl to 1 Mo (×3)"}, "after": {"eV_against_the_top_on_the_structures_mesh": -6.14, "parting_Si2–Cl5_Å": 3.68, "bonded": "Cl to 2 Mo (×3); Si to 6 Mo"}}, "at_the_top": {"bonds_to_the_slab_Å": {"Cl1–Mo(s)": [2.83], "Cl4–Mo(s)": [2.63], "Cl5–Mo(s)": [2.61]}, "own_bonds_Å": {"Cl1–Si2": 2.09, "Si2–H3": 1.48, "Si2–Cl4": 2.11, "Si2–Cl5": 2.12}, "bader_charge_e": -0.29, "bader_charges_e": {"Cl1": -0.77, "Si2": 2.59, "H3": -0.61, "Cl4": -0.76, "Cl5": -0.75}, "work_function_eV": {"clean": 4.45, "with_it": 3.79}, "d_band_centre_of_the_bonded_atoms_when_clean_eV": -0.17, "largest_move_of_a_slab_atom_Å": 0.12, "wavenumbers_cm-1": "110i 36 39 47 101 111 132 136 149 305 454 482 683 722 2172", "structure_Å": "Cl1 0.00 0.00 2.06; Si2 -0.84 -1.73 2.88; H3 -0.71 -1.58 4.35; Cl4 -2.91 -1.90 2.53; Cl5 0.07 -3.59 2.43; Mo(s) 0.30 0.60 -0.69; Mo(s) -2.65 -2.63 0.00; Mo(s) -0.58 -4.51 0.07"}}, "notes": ["SiHCl3* is taken as it lands from the gas, with no full bond from its Si to the slab. A form with one may be much lower, and may be the one in which it lands on another face.", "Past the top further bonds part, to give SiH* + 3 Cl*, so the path doesn't end at the equation's products, and any backward rate follows only from detailed balance."], "doubts": ["Some of these results are doubtful; see the notes after them."], "notes_on_the_results": {"doubts": ["On PET-MAD the molecule broke as it landed in 57 of 112 tries, so it probably also has a faster way to split than this one."]}, "run_times": ["a search for a fragment's poses with the learned potential PET-MAD (71 atoms): 518 s on 16 vCPUs (AMD EPYC).", "a search for a step's saddles with the learned potential PET-MAD (71 atoms): 931 s on 16 vCPUs (AMD EPYC).", "rev-vdW-DF2 search for a saddle and its ends in our DFT code, with the learned potential PET-MAD choosing the steps, 2 runs (71 atoms): 635 to 971 s each on 16 vCPUs (AMD EPYC, Intel Xeon).", "rev-vdW-DF2 relaxation of a slab in our DFT code (66 atoms): 29 s on 16 vCPUs (AMD EPYC).", "rev-vdW-DF2 single point on a slab in our DFT code, with a search for lower electronic states, 3 runs (66 to 71 atoms): 27 to 426 s each on 16 vCPUs (AMD EPYC, Intel Xeon).", "r²SCAN+rVV10 single point on a slab in our DFT code, with a search for lower electronic states, 2 runs (66 to 71 atoms): 185 to 537 s each on 16 vCPUs (AMD EPYC, Intel Xeon).", "optB88-vdW single point on a slab in our DFT code, with a search for lower electronic states, 2 runs (66 to 71 atoms): 40 to 59 s each on 16 vCPUs (AMD EPYC).", "RPBE single point on a slab in our DFT code, with a search for lower electronic states, 2 runs (66 to 71 atoms): 35 to 97 s each on 16 vCPUs (AMD EPYC, Intel Xeon).", "searches for saddles and their ends with a learned potential, and not DFT (71 atoms): 8 s on one shared H100.", "rev-vdW-DF2 force constants of an adsorbate by finite differences in our DFT code (71 atoms): 727 s on 16 vCPUs (Intel Xeon)."]}